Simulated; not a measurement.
{"material": "Ge/Zn₀.₃₁₂₅Mg₀.₆₈₇₅S₀.₆₈₇₅Se₀.₃₁₂₅ on Ge(110)", "family": "junctions between semiconductors of different families", "design": {"substrate": "Ge", "face": "110", "first": "Ge", "second": "Zn0.3125Mg0.6875S0.6875Se0.3125"}, "junction": "Ge/Zn₀.₃₁₂₅Mg₀.₆₈₇₅S₀.₆₈₇₅Se₀.₃₁₂₅ on Ge(110)", "substrate": "Ge", "face": "110", "method": "VASP. Each layer is strained to the substrate's lattice and relaxed in r²SCAN+rVV10. Its band edges are HSE06's, plus the shift that spin–orbit coupling gives the valence edge in r²SCAN. A superlattice of the two, relaxed in r²SCAN, lines them up. An alloy's conduction edge is the centre of its lowest unfolded valley. Its valence edge comes from the centre of its cell's three top levels, split again by the standard three-band formula, with its parents' calculated splitting under this strain and the cell's own strength of spin–orbit coupling.", "check_against_measurements": {"summary": "Against 14 measured junctions between families, the barrier for holes missed by 0.38 eV on average and by up to 0.75. Ten have germanium or its tin alloy as one side, six of them from one laboratory, and all ten steps came out too large in size. Only two join a III–V to a II–VI, and both came out about 0.2 eV too small. The other two, with silicon and copper chloride, came out 0.6 eV too small, and silicon-rich layers were left out of these rules after that was seen. Ten were measured on (001), where the offset depends on the interface's make-up, and all were calculated on (110). Barriers for electrons missed by 0.34 on average, their changes were no better than predicting none, and the gaps weren't scored.", "properties": {"barrier for holes": {"bar": "missed, with values 0.38 eV off on average against a bar of 0.34, though its error in a change is 0.17 where predicting no change has 0.49", "least_change_taken_as_resolved": "0.65 eV"}}, "failed": {"barrier for electrons": "an error in a change of 0.34 eV, against a bar of 0.17 and 0.33 for predicting no change"}}, "limits": "The atoms are at rest and the interfaces abrupt. Each layer is taken as coherent and uniform, whether or not it could be grown so. This method's gaps are mostly too small, by up to about 0.3 eV in cubic III–V compounds, 0.5 in cubic II–VI ones and 0.9 in ZnO, so it can close a narrow gap that is really open. Real interfaces between families mix and dope each other, which is left out. Against the centre of the top levels in cells of 256 atoms, in r²SCAN without spin–orbit coupling, an alloy's valence edge was mostly within 0.04 eV, but up to 0.12 too low in alloys of very unlike anions, whose highest, partly localised level lay up to 0.18 above it. The small cell also mixes the valleys, so the conduction edge can lie 0.3 eV above the cell's lowest level, and is then uncertain by about 0.1.", "definition": "A barrier is the step in energy that a carrier meets in passing from the first layer into the second, as the mean of the superlattice's two interfaces. For electrons it is the second layer's conduction edge less the first's, and for holes the first layer's valence edge less the second's.", "barriers_eV": {"HSE06": {"electrons": 0.258, "holes": 2.571}, "HSE06 with spin–orbit coupling": {"electrons": 0.258, "holes": 2.591}}, "alignment_as_calculated": "of type I, with both carriers in the first layer, though its smaller barrier is near enough to zero for the method's error to change the type", "first_layer": {"material": "Ge", "cell": "four atoms", "unstrained_a_by_Vegards_law_A": 5.65, "mean_strain_in_plane_percent": 0.0, "strain_along_growth_axis_percent": -0.0, "mean_tensile_stress_in_plane_GPa": -0.1, "mean_bond_lengths_A": {"Ge–Ge": 2.447}, "band_gap_eV": {"HSE06": 0.812, "HSE06 with spin–orbit coupling": 0.716}, "HSE06_valleys_above_conduction_edge_eV": {"L": [-0.0, -0.0, 0.0, 0.0], "Γ": [0.09], "Δ": [0.24, 0.24, 0.24], "X": [0.44, 0.44, 0.44]}, "r2SCAN_splitting_of_top_two_valence_bands_eV": 0.0, "structure_before_relaxing": {"cell_A": [[3.995, 0.0, 0.0], [0.0, 5.65, 0.0], [0.0, 0.0, 3.995]], "symbols": ["Ge", "Ge", "Ge", "Ge"], "positions_A": [[0.0, 0.0, 0.999], [0.0, 1.412, 2.996], [1.998, 2.825, 2.996], [1.998, 4.238, 0.999]]}, "structure_after_relaxing": {"cell_A": [[3.995, 0.0, 0.0], [0.0, 5.65, 0.0], [0.0, 0.0, 3.995]], "symbols": ["Ge", "Ge", "Ge", "Ge"], "positions_A": [[0.0, 0.0, 0.999], [0.0, 1.412, 2.996], [1.998, 2.825, 2.996], [1.998, 4.238, 0.999]]}}, "second_layer": {"material": "Zn0.3125Mg0.6875S0.6875Se0.3125", "cell": "one special quasirandom structure of 32 atoms", "unstrained_a_by_Vegards_law_A": 5.649, "mean_strain_in_plane_percent": 0.02, "strain_along_growth_axis_percent": -0.01, "mean_tensile_stress_in_plane_GPa": 0.0, "mean_bond_lengths_A": {"Mg–S": 2.444, "Mg–Se": 2.542, "Zn–S": 2.364, "Zn–Se": 2.444}, "band_gap_eV": {"HSE06": 3.641, "HSE06 with spin–orbit coupling": 3.566}, "HSE06_valleys_above_conduction_edge_eV": {"Γ": [0.0], "X": [0.7, 0.7, 0.68], "Δ": [0.88, 0.88, 0.87], "L": [1.56, 1.57, 1.33, 1.49]}, "splitting_of_top_two_valence_bands_from_its_parents_under_this_strain_eV": 0.001, "small_cells_own_highest_level_above_the_valence_edge_eV": 0.034, "structure_before_relaxing": {"cell_A": [[7.99, 0.0, 0.0], [0.0, 11.3, 0.0], [0.0, 0.0, 7.988]], "symbols": ["Zn", "S", "Mg", "S", "Zn", "S", "Mg", "S", "Mg", "Se", "Zn", "S", "Mg", "Se", "Mg", "S", "Mg", "S", "Zn", "S", "Mg", "S", "Mg", "Se", "Mg", "S", "Mg", "Se", "Mg", "Se", "Zn", "S"], "positions_A": [[0.0, 0.0, 0.999], [0.0, 1.412, 2.996], [1.998, 2.825, 2.996], [1.998, 4.238, 0.999], [0.0, 0.0, 4.993], [0.0, 1.412, 6.99], [1.998, 2.825, 6.99], [1.998, 4.238, 4.993], [0.0, 5.65, 0.999], [0.0, 7.062, 2.996], [1.998, 8.475, 2.996], [1.998, 9.888, 0.999], [0.0, 5.65, 4.993], [0.0, 7.062, 6.99], [1.998, 8.475, 6.99], [1.998, 9.888, 4.993], [3.995, 0.0, 0.999], [3.995, 1.412, 2.996], [5.993, 2.825, 2.996], [5.993, 4.238, 0.999], [3.995, 0.0, 4.993], [3.995, 1.412, 6.99], [5.993, 2.825, 6.99], [5.993, 4.238, 4.993], [3.995, 5.65, 0.999], [3.995, 7.062, 2.996], [5.993, 8.475, 2.996], [5.993, 9.888, 0.999], [3.995, 5.65, 4.993], [3.995, 7.062, 6.99], [5.993, 8.475, 6.99], [5.993, 9.888, 4.993]]}, "structure_after_relaxing": {"cell_A": [[7.99, 0.0, 0.0], [0.0, 11.3, 0.0], [0.0, 0.0, 7.988]], "symbols": ["Zn", "S", "Mg", "S", "Zn", "S", "Mg", "S", "Mg", "Se", "Zn", "S", "Mg", "Se", "Mg", "S", "Mg", "S", "Zn", "S", "Mg", "S", "Mg", "Se", "Mg", "S", "Mg", "Se", "Mg", "Se", "Zn", "S"], "positions_A": [[0.047, 0.039, 1.017], [-0.044, 1.34, 3.0], [1.986, 2.753, 2.993], [2.017, 4.166, 0.997], [-0.014, -0.004, 4.98], [0.04, 1.295, 6.985], [1.996, 2.79, 6.964], [2.017, 4.175, 4.97], [-0.001, 5.525, 1.015], [0.068, 7.122, 2.978], [2.016, 8.596, 2.996], [1.949, 9.967, 1.084], [0.059, 5.592, 4.969], [-0.029, 7.092, 6.997], [1.969, 8.655, 7.001], [1.946, 9.97, 4.915], [3.943, 0.054, 1.017], [4.048, 1.441, 2.995], [6.024, 2.708, 2.939], [5.982, 4.124, 1.062], [3.999, 0.026, 4.968], [3.966, 1.379, 6.982], [6.006, 2.691, 7.05], [5.982, 4.133, 4.932], [3.997, 5.619, 1.081], [3.904, 7.168, 2.987], [5.941, 8.509, 3.079], [6.041, 9.936, 0.969], [3.937, 5.675, 4.911], [4.029, 7.14, 6.996], [6.021, 8.568, 6.934], [6.04, 9.955, 5.043]]}}, "superlattice_before_relaxing": {"cell_A": [[7.99, 0.0, 0.0], [0.0, 11.3, 0.0], [0.0, 0.0, 31.956]], "symbols": ["Ge", "Ge", "Ge", "Ge", "Ge", "Ge", "Ge", "Ge", "Ge", "Ge", "Ge", "Ge", "Ge", "Ge", "Ge", "Ge", "Ge", "Ge", "Ge", "Ge", "Ge", "Ge", "Ge", "Ge", "Ge", "Ge", "Ge", "Ge", "Ge", "Ge", "Ge", "Ge", "Ge", "Ge", "Ge", "Ge", "Ge", "Ge", "Ge", "Ge", "Ge", "Ge", "Ge", "Ge", "Ge", "Ge", "Ge", "Ge", "Ge", "Ge", "Ge", "Ge", "Ge", "Ge", "Ge", "Ge", "Ge", "Ge", "Ge", "Ge", "Ge", "Ge", "Ge", "Ge", "Zn", "S", "Mg", "S", "Zn", "S", "Mg", "S", "Mg", "Se", "Zn", "S", "Mg", "Se", "Mg", "S", "Mg", "S", "Zn", "S", "Mg", "S", "Mg", "Se", "Mg", "S", "Mg", "Se", "Mg", "Se", "Zn", "S", "Zn", "S", "Mg", "S", "Zn", "S", "Mg", "S", "Mg", "Se", "Zn", "S", "Mg", "Se", "Mg", "S", "Mg", "S", "Zn", "S", "Mg", "S", "Mg", "Se", "Mg", "S", "Mg", "Se", "Mg", "Se", "Zn", "S"], "positions_A": [[7.99, 0.0, 0.999], [7.99, 1.412, 2.996], [1.998, 2.825, 2.996], [1.998, 4.238, 0.999], [7.99, 0.0, 4.994], [7.99, 1.412, 6.992], [1.998, 2.825, 6.992], [1.998, 4.238, 4.994], [7.99, 0.0, 8.989], [7.99, 1.412, 10.987], [1.998, 2.825, 10.987], [1.998, 4.238, 8.989], [7.99, 0.0, 12.984], [7.99, 1.412, 14.982], [1.998, 2.825, 14.982], [1.998, 4.238, 12.984], [7.99, 5.65, 0.999], [7.99, 7.062, 2.996], [1.998, 8.475, 2.996], [1.998, 9.888, 0.999], [7.99, 5.65, 4.994], [7.99, 7.062, 6.992], [1.998, 8.475, 6.992], [1.998, 9.888, 4.994], [7.99, 5.65, 8.989], [7.99, 7.062, 10.987], [1.998, 8.475, 10.987], [1.998, 9.888, 8.989], [7.99, 5.65, 12.984], [7.99, 7.062, 14.982], [1.998, 8.475, 14.982], [1.998, 9.888, 12.984], [3.995, 0.0, 0.999], [3.995, 1.412, 2.996], [5.993, 2.825, 2.996], [5.993, 4.238, 0.999], [3.995, 0.0, 4.994], [3.995, 1.412, 6.992], [5.993, 2.825, 6.992], [5.993, 4.238, 4.994], [3.995, 0.0, 8.989], [3.995, 1.412, 10.987], [5.993, 2.825, 10.987], [5.993, 4.238, 8.989], [3.995, 0.0, 12.984], [3.995, 1.412, 14.982], [5.993, 2.825, 14.982], [5.993, 4.238, 12.984], [3.995, 5.65, 0.999], [3.995, 7.062, 2.996], [5.993, 8.475, 2.996], [5.993, 9.888, 0.999], [3.995, 5.65, 4.994], [3.995, 7.062, 6.992], [5.993, 8.475, 6.992], [5.993, 9.888, 4.994], [3.995, 5.65, 8.989], [3.995, 7.062, 10.987], [5.993, 8.475, 10.987], [5.993, 9.888, 8.989], [3.995, 5.65, 12.984], [3.995, 7.062, 14.982], [5.993, 8.475, 14.982], [5.993, 9.888, 12.984], [0.047, 0.039, 16.997], [7.947, 1.34, 18.98], [1.986, 2.753, 18.973], [2.017, 4.166, 16.978], [7.976, 11.296, 20.96], [0.04, 1.295, 22.965], [1.996, 2.79, 22.945], [2.017, 4.175, 20.95], [7.99, 5.525, 16.995], [0.068, 7.122, 18.959], [2.016, 8.596, 18.977], [1.949, 9.967, 17.064], [0.059, 5.592, 20.95], [7.961, 7.092, 22.978], [1.969, 8.655, 22.982], [1.946, 9.97, 20.896], [3.943, 0.054, 16.998], [4.048, 1.441, 18.975], [6.024, 2.708, 18.92], [5.982, 4.124, 17.043], [3.999, 0.026, 20.948], [3.966, 1.379, 22.962], [6.006, 2.691, 23.03], [5.982, 4.133, 20.913], [3.997, 5.619, 17.061], [3.904, 7.168, 18.967], [5.941, 8.509, 19.059], [6.041, 9.936, 16.949], [3.937, 5.675, 20.892], [4.029, 7.14, 22.977], [6.021, 8.568, 22.914], [6.04, 9.955, 21.024], [0.047, 0.039, 24.985], [7.947, 1.34, 26.968], [1.986, 2.753, 26.961], [2.017, 4.166, 24.965], [7.976, 11.296, 28.948], [0.04, 1.295, 30.953], [1.996, 2.79, 30.933], [2.017, 4.175, 28.938], [7.99, 5.525, 24.983], [0.068, 7.122, 26.947], [2.016, 8.596, 26.965], [1.949, 9.967, 25.052], [0.059, 5.592, 28.938], [7.961, 7.092, 30.966], [1.969, 8.655, 30.97], [1.946, 9.97, 28.884], [3.943, 0.054, 24.986], [4.048, 1.441, 26.963], [6.024, 2.708, 26.908], [5.982, 4.124, 25.031], [3.999, 0.026, 28.936], [3.966, 1.379, 30.95], [6.006, 2.691, 31.018], [5.982, 4.133, 28.9], [3.997, 5.619, 25.049], [3.904, 7.168, 26.955], [5.941, 8.509, 27.047], [6.041, 9.936, 24.937], [3.937, 5.675, 28.88], [4.029, 7.14, 30.965], [6.021, 8.568, 30.902], [6.04, 9.955, 29.012]]}, "superlattice_after_relaxing": {"cell_A": [[7.99, 0.0, 0.0], [0.0, 11.3, 0.0], [0.0, 0.0, 31.956]], "symbols": ["Ge", "Ge", "Ge", "Ge", "Ge", "Ge", "Ge", "Ge", "Ge", "Ge", "Ge", "Ge", "Ge", "Ge", "Ge", "Ge", "Ge", "Ge", "Ge", "Ge", "Ge", "Ge", "Ge", "Ge", "Ge", "Ge", "Ge", "Ge", "Ge", "Ge", "Ge", "Ge", "Ge", "Ge", "Ge", "Ge", "Ge", "Ge", "Ge", "Ge", "Ge", "Ge", "Ge", "Ge", "Ge", "Ge", "Ge", "Ge", "Ge", "Ge", "Ge", "Ge", "Ge", "Ge", "Ge", "Ge", "Ge", "Ge", "Ge", "Ge", "Ge", "Ge", "Ge", "Ge", "Zn", "S", "Mg", "S", "Zn", "S", "Mg", "S", "Mg", "Se", "Zn", "S", "Mg", "Se", "Mg", "S", "Mg", "S", "Zn", "S", "Mg", "S", "Mg", "Se", "Mg", "S", "Mg", "Se", "Mg", "Se", "Zn", "S", "Zn", "S", "Mg", "S", "Zn", "S", "Mg", "S", "Mg", "Se", "Zn", "S", "Mg", "Se", "Mg", "S", "Mg", "S", "Zn", "S", "Mg", "S", "Mg", "Se", "Mg", "S", "Mg", "Se", "Mg", "Se", "Zn", "S"], "positions_A": [[8.001, 0.085, 1.084], [7.988, 1.677, 2.975], [2.001, 3.085, 3.003], [1.988, 4.34, 0.907], [7.996, 0.224, 4.969], [7.996, 1.637, 6.981], [2.002, 3.052, 7.013], [2.001, 4.462, 5.019], [7.996, 0.227, 8.988], [7.996, 1.636, 10.993], [2.006, 3.045, 11.013], [2.003, 4.462, 9.012], [7.999, 0.229, 12.994], [8.019, 1.491, 15.088], [2.011, 2.908, 14.867], [1.996, 4.496, 12.994], [7.983, 5.726, 1.167], [7.995, 7.315, 3.018], [2.0, 8.725, 3.014], [2.004, 9.994, 0.93], [7.997, 5.878, 5.001], [7.997, 7.294, 6.991], [2.002, 8.708, 7.028], [2.002, 10.111, 5.023], [7.996, 5.874, 8.978], [7.994, 7.29, 10.961], [2.007, 8.692, 11.03], [2.006, 10.116, 9.03], [7.997, 5.908, 12.959], [7.984, 7.135, 15.053], [1.99, 8.546, 14.929], [2.008, 10.121, 13.033], [3.99, 0.085, 1.134], [4.001, 1.676, 3.002], [5.993, 3.089, 3.033], [6.002, 4.321, 0.932], [3.995, 0.227, 4.984], [3.999, 1.642, 6.983], [5.998, 3.051, 7.03], [5.997, 4.47, 5.041], [4.001, 0.23, 8.977], [4.002, 1.634, 10.973], [5.997, 3.047, 11.039], [6.0, 4.461, 9.031], [3.999, 0.243, 12.972], [3.985, 1.501, 15.053], [5.996, 2.877, 14.924], [6.006, 4.482, 13.039], [4.001, 5.718, 1.127], [3.994, 7.305, 2.996], [5.994, 8.713, 3.014], [5.993, 9.998, 0.942], [3.996, 5.879, 4.995], [3.998, 7.294, 6.993], [5.998, 8.705, 7.005], [5.994, 10.117, 5.009], [4.001, 5.874, 8.988], [4.005, 7.278, 10.987], [5.997, 8.701, 10.993], [5.997, 10.118, 8.999], [4.0, 5.899, 13.004], [4.004, 7.153, 15.1], [6.0, 8.532, 14.837], [5.995, 10.13, 12.985], [0.082, -0.026, 16.973], [7.947, 1.134, 19.049], [1.976, 2.529, 18.969], [2.016, 4.017, 16.991], [7.975, 11.084, 20.981], [0.027, 1.088, 22.969], [1.981, 2.567, 22.939], [2.009, 3.956, 20.942], [7.983, 5.399, 16.968], [0.072, 6.903, 19.003], [2.017, 8.368, 18.966], [1.927, 9.739, 17.029], [0.055, 5.368, 20.983], [7.951, 6.877, 22.994], [1.957, 8.428, 22.937], [1.946, 9.761, 20.876], [3.917, -0.131, 17.037], [4.031, 1.217, 19.041], [6.013, 2.458, 18.915], [5.978, 3.965, 17.065], [4.006, -0.208, 21.001], [3.962, 1.18, 22.98], [6.003, 2.488, 22.998], [5.973, 3.927, 20.883], [4.0, 5.485, 17.088], [3.917, 6.97, 19.039], [5.961, 8.295, 19.055], [6.065, 9.802, 16.978], [3.926, 5.45, 20.936], [4.017, 6.931, 22.989], [6.013, 8.349, 22.904], [6.043, 9.736, 21.019], [0.035, -0.183, 24.965], [7.94, 1.144, 26.92], [1.974, 2.55, 26.901], [2.001, 3.973, 24.93], [7.968, 11.074, 28.867], [0.016, 1.143, 30.856], [1.983, 2.631, 30.903], [2.01, 3.959, 28.87], [7.974, 5.33, 25.003], [0.072, 6.9, 26.992], [2.021, 8.375, 26.891], [1.942, 9.749, 24.992], [0.052, 5.358, 28.987], [7.918, 6.974, 30.968], [1.981, 8.472, 30.809], [1.956, 9.792, 28.764], [3.932, -0.159, 24.985], [4.031, 1.23, 26.966], [6.007, 2.492, 26.837], [5.974, 3.924, 24.98], [4.014, -0.188, 28.947], [3.983, 1.209, 30.984], [6.012, 2.58, 30.95], [5.973, 3.931, 28.8], [3.992, 5.403, 25.037], [3.908, 6.946, 26.955], [5.948, 8.288, 27.006], [6.026, 9.723, 24.918], [3.931, 5.437, 28.874], [4.059, 6.989, 30.917], [6.001, 8.559, 30.984], [6.037, 9.754, 28.942]]}, "run_times": ["r²SCAN+rVV10 relaxation of a strained layer in VASP, 2 runs (4 to 32 atoms): 65 to 2,983 s each on 16 vCPUs (AMD EPYC, Intel Xeon).", "r²SCAN and HSE06 levels of a strained layer in VASP, 2 runs (4 to 32 atoms): 246 to 1,011 s each on 16 vCPUs (AMD EPYC, Intel Xeon).", "r²SCAN levels of a strained layer, without and with spin–orbit coupling, in VASP, 2 runs (4 to 32 atoms): 62 to 365 s each on 16 vCPUs (AMD EPYC, Intel Xeon).", "r²SCAN relaxation of the superlattice in VASP (128 atoms): 3,418 s on 60 vCPUs (AMD EPYC)."]}